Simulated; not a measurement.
{"formula": "PbIn2I8", "space_group": "C2/m", "property": "orbital make-up of the electronic states", "method": {"name": "r²SCAN+rVV10, with Löwdin's projections of the states", "program": "our DFT code", "known_error": "In our tests on 61 crystals, our DFT code and VASP agreed within 0.05 eV on a centre and 1 point on a share nine times in ten, but another choice of orbitals often changes a share by 10 to 60% of itself, and typically moves a centre by 0.1 eV, or by 0.3 for an early metal's d and 0.7 for a metal's p."}, "notes": ["Our DFT code projects the states on free atoms' orbitals, made orthogonal by Löwdin's method, and our own script averages over energy, so counts and shares are approximate.", "A shell's centre is the mean energy of the middle 80% of its filled states, over all its element's atoms, and its marks are the means around their 10% and 90% points. Its count includes its share of the bonds, so a formally empty shell has one too.", "Energies are from the valence-band top, and states are counted down to −17 eV. A shell may have gaps between its marks, so its centre is a mean and needn't be a level. Weight in a distant band can pull a mark far out, and the centre too.", "The shares of the highest filled and the lowest empty state are means over any states that are degenerate with them. Those within 0.3 eV can differ, since a flatter band nearby can outweigh that state.", "The rest of the states lies in shells that aren't named, such as most elements' outer s, or in no orbital, as between the atoms.", "These states are calculated without spin–orbit coupling, which would split I 5p, In 5p and Pb 6p.", "The remaining notes are on the crystal's structure and ground state.", "Without spin–orbit coupling, the gap in r²SCAN+rVV10 of a halide of Tl or Pb is typically about 10% too narrow.", "With spin–orbit coupling a gap in r²SCAN+rVV10 is usually too narrow, so it needn't be nearer the real one than the gap without."], "caution": "The crystal's structure or ground state is in some doubt; see the notes after the results.", "values": {"filled_shells": {"Pb 6s": {"electrons_per_atom": 2.0, "centre_eV": -6.88, "lower_mark_eV": -8.3, "upper_mark_eV": -1.2}, "Pb 6p": {"electrons_per_atom": 1.6, "centre_eV": null, "lower_mark_eV": null, "upper_mark_eV": -1.3}, "In 5s": {"electrons_per_atom": 1.0, "centre_eV": -5.8, "lower_mark_eV": -12.2, "upper_mark_eV": -4.7}, "In 5p": {"electrons_per_atom": 1.6, "centre_eV": null, "lower_mark_eV": null, "upper_mark_eV": -1.7}, "I 5p": {"electrons_per_atom": 5.2, "centre_eV": -1.41, "lower_mark_eV": -3.3, "upper_mark_eV": -0.3}}, "shares_within_0.3_eV_of_the_valence_band_top_percent": {"I 5p": 95, "Pb 6s": 3, "In 5p": 1, "the rest": 1}, "shares_within_0.3_eV_of_the_conduction_band_bottom_percent": {"I 5p": 45, "In 5s": 43, "Pb 6p": 2, "In 5p": 1, "the rest": 9}, "shares_of_the_highest_filled_state_percent": {"I 5p": 90, "Pb 6s": 9, "the rest": 1}, "shares_of_the_lowest_empty_state_percent": {"I 5p": 45, "In 5s": 45, "In 5p": 1, "the rest": 9}}, "structure": {"cell": {"a": 15.471, "b": 8.683, "c": 7.228, "beta": 93.08}, "sites": [["Pb", "2a", 0, 0, 0], ["In", "4i", 0.1791, 0, 0.616], ["I", "4i", 0.1842, 0, 0.2363], ["I", "4i", 0.3433, 0, 0.7577], ["I", "8j", 0.0853, 0.2498, 0.7353]], "relaxed_in": "r²SCAN+rVV10", "starting_structure": "a calculated one from the Open Quantum Materials Database"}, "ground_state": {"method": "r²SCAN+rVV10", "program": "our DFT code", "energy_above_hull_meV_per_atom": 28, "magnetic_order": "none"}, "notes_on_the_results": {"notes": ["Part of Pb 6p lies far down, among the s bands, which pull its lower mark down to −10.9 eV, and can pull its centre too, which comes out at −3.12 eV, so neither is given as a value.", "Part of In 5p lies far down, among the s bands, which pull its lower mark down to −11.8 eV, and can pull its centre too, which comes out at −4.84 eV, so neither is given as a value.", "The remaining notes are on the crystal's structure and ground state.", "The crystal's relaxation moved far from the starting structure."]}, "run_times": {"this_property": ["Our DFT code, r²SCAN+rVV10 single point with density of states (11 atoms, 4×4×4 k-mesh, 8×8×8 k-mesh for the density of states): 81 s on 16 vCPUs (Intel Xeon)."]}}